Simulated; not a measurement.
{"formula": "Tl2HgZn2I6", "space_group": "P-1", "property": "orbital make-up of the electronic states", "method": {"name": "r²SCAN+rVV10, with Löwdin's projections of the states", "program": "our DFT code", "known_error": "In our tests on 61 crystals, our DFT code and VASP agreed within 0.05 eV on a centre and 1 point on a share nine times in ten, but another choice of orbitals often changes a share by 10 to 60% of itself, and typically moves a centre by 0.1 eV, or by 0.3 for an early metal's d and 0.7 for a metal's p."}, "notes": ["Our DFT code projects the states on free atoms' orbitals, made orthogonal by Löwdin's method, and our own script averages over energy, so counts and shares are approximate.", "A shell's centre is the mean energy of the middle 80% of its filled states, over all its element's atoms, and its marks are the means around their 10% and 90% points. Its count includes its share of the bonds, so a formally empty shell has one too.", "In our tests against measurement (in arXiv:1505.05245 and arXiv:2007.11150), r²SCAN put the d states of Zn and Cd 1.6 to 3.2 eV too high.", "Energies are from the valence-band top, and states are counted down to −17 eV. A shell may have gaps between its marks, so its centre is a mean and needn't be a level. Weight in a distant band can pull a mark far out, and the centre too.", "The shares of the highest filled and the lowest empty state are means over any states that are degenerate with them. Those within 0.3 eV can differ, since a flatter band nearby can outweigh that state.", "The rest of the states lies in shells that aren't named, such as most elements' outer s, or in no orbital, as between the atoms. Most metals' empty p shells aren't projected on, so their neighbours' counts and shares take in part of that weight.", "These states are calculated without spin–orbit coupling, which would split Hg 5d, I 5p and Tl 6p.", "The remaining notes are on the crystal's structure and ground state.", "Without spin–orbit coupling, the gap in r²SCAN+rVV10 of a halide of Tl or Pb is typically about 10% too narrow.", "With spin–orbit coupling a gap in r²SCAN+rVV10 is usually too narrow, so it needn't be nearer the real one than the gap without."], "values": {"filled_shells": {"Tl 6s": {"electrons_per_atom": 2.0, "centre_eV": -4.12, "lower_mark_eV": -5.5, "upper_mark_eV": -0.7}, "Tl 6p": {"electrons_per_atom": 1.0, "centre_eV": null, "lower_mark_eV": null, "upper_mark_eV": -0.9}, "Hg 5d": {"electrons_per_atom": 10.0, "centre_eV": -5.01, "lower_mark_eV": -5.4, "upper_mark_eV": -4.7}, "Zn 3d": {"electrons_per_atom": 10.0, "centre_eV": -6.41, "lower_mark_eV": -6.5, "upper_mark_eV": -6.3}, "I 5p": {"electrons_per_atom": 5.4, "centre_eV": -1.64, "lower_mark_eV": -3.9, "upper_mark_eV": -0.5}}, "shares_within_0.3_eV_of_the_valence_band_top_percent": {"I 5p": 71, "Tl 6s": 9, "Tl 6p": 2, "the rest": 18}, "shares_within_0.3_eV_of_the_conduction_band_bottom_percent": {"Tl 6p": 73, "I 5p": 9, "Tl 6s": 1, "the rest": 17}, "shares_of_the_highest_filled_state_percent": {"I 5p": 57, "Tl 6s": 14, "Tl 6p": 1, "the rest": 28}, "shares_of_the_lowest_empty_state_percent": {"Tl 6p": 81, "I 5p": 5, "Tl 6s": 1, "the rest": 14}}, "structure": {"cell": {"a": 6.991, "b": 7.354, "c": 9.02, "alpha": 106.84, "beta": 92.32, "gamma": 110.18}, "sites": [["Tl", "2i", 0.1512, 0.8308, 0.2519], ["Hg", "1a", 0, 0, 0], ["Zn", "2i", 0.1816, 0.6893, 0.661], ["I", "2i", 0.231, 0.4472, 0.3876], ["I", "2i", 0.3128, 0.6219, 0.9001], ["I", "2i", 0.3069, 0.0599, 0.6603]], "relaxed_in": "r²SCAN+rVV10", "starting_structure": "a calculated one from the Alexandria database"}, "ground_state": {"method": "r²SCAN+rVV10", "program": "our DFT code", "energy_above_hull_meV_per_atom": 39, "magnetic_order": "none"}, "notes_on_the_results": {"notes": ["Part of Tl 6p lies far down, among the s bands, which pull its lower mark down to −12.0 eV, and can pull its centre too, which comes out at −3.20 eV, so neither is given as a value."]}, "run_times": {"this_property": ["Our DFT code, r²SCAN+rVV10 single point with density of states (11 atoms, 48 k-points, 567-point k-mesh for the density of states): 82 s on 16 vCPUs (Intel Xeon)."]}}